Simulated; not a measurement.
{"material": "amorphous SiO₂/largely crystalline HfO₂ with an oxide layer of 75% Be and 25% Sc", "family": "dipole layers between amorphous silica and largely crystalline hafnia", "design": {"dopant": "Sc", "codopant": "Be", "share": 75}, "added_cations_1e14_per_cm2": {"Be": 5.44, "Sc": 1.81}, "method": "Learned potentials made this structure. NEP89 quenched the two films, and PET-MAD relaxed them, and then, with every mass set to 25 u, melted the middle of the stack at 5000 K, held it at 3200 K for 4.5 ps, cooled it to 1400 K in 9 ps and then to 100 K, and relaxed it. r²SCAN at 500 eV (PAW, Γ point, dipole correction) then relaxed it for up to 12 steps, towards 0.12 eV/Å. Atoms tagged 0 stayed where the potentials put them, and those tagged 2 moved as one body. The undoped stacks' and crystalline oxides' values were calculated beforehand in the DFT code, with the same PAW files. A threshold shift is the vacuum step of a blank, which is the same stack with a layer of HfO₂, less this stack's.", "check_against_measurements": "This method missed its check: for six elements, differences between mean shifts were 0.32 V off, where 0.25 was allowed and predicting no change gives 0.44. That supports a large change's direction, and not its size. The other quantities are unchecked. No measured shift was compared for Be. Measured with Sc alone, in other stacks: −0.05 V for a whole film of its oxide, with fixed charge taken out (Adachi et al., ECS Transactions 11(4), 157, 2007).", "limits": "There is no silicon channel, gate metal or fixed charge, and the layer was put at the interface by hand. The potentials have no explicit long-range electrostatics. PET-MAD's energies favour large dipoles more than r²SCAN's do, so it probably exaggerates differences between layers. The slab's free faces can set its gap. The melt's height is fixed by an assumed volume for each oxide, which the added thickness mostly repeats.", "note": "This is one small glass. Its step scatters from glass to glass by 0.6 to 1.2 V, depending on the layer, so only the mean of many is a prediction. A state's shares are as the DFT code divides it among the atoms, and another division would give other shares.", "zero_of_the_shifts": "The blank only adds HfO₂ to HfO₂, which should shift nothing, yet its vacuum step lies 0.26 ± 0.05 V from that of the stack with no layer, for an unknown cause. So the zero of these shifts is unsure by about that much, and those from the blank were mostly more negative than the measured ones.", "threshold_shift_of_all_cells_V": {"mean": 0.051, "standard_error": 0.065, "cells": 128, "mean_from_the_stack_with_no_layer": 0.316}, "r2SCAN": {"vacuum_step_hafnia_less_silica_eV": -0.767, "slab_gap_eV": 4.075, "highest_filled_state_shares": {"Si": 0.02, "O": 0.94, "Hf": 0.01, "Be": 0.02, "Sc": 0.01}, "lowest_empty_state_shares": {"Si": 0.41, "O": 0.58, "Hf": 0.0, "Be": 0.0, "Sc": 0.01}, "threshold_shift_V": -1.011, "largest_force_left_eV_per_angstrom": 0.086, "dopants": {"Be": {"effective_coordination_number": 3.18, "oxygen_bond_angstrom": 1.592, "share_of_its_oxygens_on_Si": 0.39, "share_of_its_oxygens_on_Hf": 0.67}, "Sc": {"effective_coordination_number": 4.82, "oxygen_bond_angstrom": 2.087, "share_of_its_oxygens_on_Si": 0.4, "share_of_its_oxygens_on_Hf": 0.5}}, "Si_O_Si_bridges": 42, "oxygens_on_one_Si": 11, "O_O_bonds": 0}, "structure_from_the_learned_potentials": {"cell_angstrom": [10.5, 10.5, 28.0], "elements": "Si O O Si O O O O O O O O O O Si O O O O Si O Si O Si O O O Si O O Si O Si Si O O O O O Si O O Si Si Si Si Si O O O O O O Si Si O O O Si Si Si Si O O O O O O Si Si O O O O O Hf O O Hf Hf O O O Hf Hf O Hf O Hf O O Hf O O O O O O O O O O Hf Hf O Hf O Hf Hf Hf O O Hf O O O O O O O O Hf O O O O O O Hf O O Hf O Hf Hf O Hf O Hf Hf Hf O O O O O O O Be Be O O O Sc Sc O O Be Be Be Be", "tags": "01100000110010110111111101010010011001101110101111100110110000110000011012222112121222122211122222122121112111112111221112112121122211112221212211111111111111111", "positions_angstrom": [[5.218, 5.362, 8.123], [10.239, 3.765, 12.295], [9.457, 3.127, 9.16], [4.324, 3.213, 6.234], [1.137, 1.319, 6.05], [6.629, 0.207, 6.252], [0.399, 10.289, 8.204], [4.559, 6.758, 7.564], [1.421, 2.655, 10.575], [2.09, 8.926, 13.242], [2.836, 3.386, 5.592], [2.194, 7.564, 6.78], [0.464, 8.508, 10.492], [7.838, 1.337, 8.37], [1.945, 2.077, 9.243], [8.227, 5.392, 9.823], [4.456, 1.588, 6.363], [8.835, 8.962, 9.666], [4.184, 4.266, 13.693], [9.336, 0.628, 12.265], [5.58, 5.272, 9.711], [4.035, 10.238, 9.487], [6.299, 9.786, 12.519], [6.922, 4.742, 10.515], [0.028, 6.51, 5.631], [9.002, 9.543, 12.281], [10.154, 7.907, 7.785], [7.885, 6.354, 12.904], [5.563, 3.87, 5.358], [4.366, 4.037, 7.657], [1.324, 10.273, 13.734], [4.326, 9.26, 6.411], [7.028, 4.199, 6.06], [9.55, 4.749, 9.193], [8.69, 5.584, 14.105], [3.38, 8.829, 8.776], [7.637, 2.713, 6.268], [4.45, 0.091, 10.968], [2.692, 0.076, 16.661], [1.472, 2.885, 6.328], [2.3, 4.682, 11.828], [8.91, 7.072, 11.834], [6.205, 8.886, 13.803], [0.607, 7.782, 6.462], [0.918, 4.111, 11.285], [0.201, 0.11, 6.583], [9.368, 8.461, 11.148], [1.76, 5.237, 14.322], [0.418, 0.559, 12.612], [6.996, 5.242, 12.057], [4.606, 8.746, 14.233], [1.792, 2.91, 7.92], [9.182, 0.542, 6.271], [2.939, 5.183, 13.256], [8.276, 2.151, 9.695], [9.522, 5.233, 7.681], [7.094, 3.104, 10.341], [2.766, 0.78, 9.137], [10.381, 8.952, 9.017], [7.81, 1.194, 6.768], [5.103, 0.162, 6.804], [3.623, 8.076, 7.35], [0.394, 5.054, 10.041], [8.957, 1.182, 10.781], [5.194, 0.178, 8.412], [0.514, 9.245, 5.747], [6.644, 5.122, 7.355], [0.252, 3.848, 5.855], [9.777, 5.136, 6.094], [3.219, 7.96, 13.911], [2.458, 0.913, 14.007], [8.309, 4.967, 5.372], [1.357, 2.185, 17.693], [5.379, 8.474, 20.817], [5.38, 5.755, 20.633], [1.882, 7.009, 22.215], [1.881, 5.756, 20.633], [3.523, 2.992, 16.263], [8.701, 6.037, 18.48], [5.377, 1.754, 22.206], [7.077, 9.819, 18.945], [3.627, 0.461, 22.571], [3.691, 9.753, 18.987], [7.128, 9.592, 21.103], [0.129, 4.347, 21.12], [1.876, 3.229, 20.824], [3.645, 8.509, 17.067], [7.125, 2.901, 22.64], [8.876, 1.754, 22.209], [8.878, 3.232, 20.828], [0.144, 10.299, 18.908], [2.095, 1.789, 15.698], [7.043, 1.885, 18.74], [7.128, 8.156, 22.637], [1.872, 0.505, 20.62], [8.883, 5.76, 20.639], [8.875, 0.507, 20.62], [1.881, 8.476, 20.817], [10.228, 7.327, 18.523], [0.126, 2.9, 22.642], [5.377, 0.503, 20.619], [5.717, 4.465, 16.764], [3.628, 4.344, 21.113], [2.062, 0.481, 18.536], [0.056, 4.726, 19.016], [5.312, 5.794, 18.308], [3.63, 8.157, 22.636], [1.591, 6.465, 18.615], [7.295, 3.231, 17.153], [0.192, 3.75, 17.21], [7.019, 7.109, 18.733], [3.78, 4.442, 18.857], [5.38, 7.008, 22.216], [3.568, 7.017, 18.505], [5.974, 1.637, 16.497], [3.738, 1.85, 18.654], [7.125, 0.459, 22.576], [3.632, 5.712, 22.588], [5.298, 9.861, 17.002], [8.756, 9.795, 17.048], [0.082, 6.941, 15.492], [3.63, 9.592, 21.099], [7.195, 4.545, 18.885], [1.508, 5.376, 16.958], [7.13, 5.713, 22.593], [6.827, 9.615, 15.146], [8.88, 8.478, 20.825], [1.657, 8.372, 17.615], [8.776, 0.628, 18.534], [5.379, 3.228, 20.821], [0.137, 5.713, 22.596], [1.875, 1.754, 22.208], [8.954, 4.827, 16.72], [5.384, 0.754, 18.521], [7.0, 8.524, 17.232], [5.687, 1.608, 13.482], [0.13, 9.594, 21.101], [0.124, 0.459, 22.576], [8.882, 7.011, 22.221], [10.382, 8.584, 16.585], [7.128, 4.346, 21.118], [2.743, 7.5, 15.423], [3.626, 2.902, 22.637], [0.134, 8.157, 22.635], [0.374, 2.944, 15.305], [3.487, 6.706, 12.957], [0.487, 9.933, 15.114], [7.403, 3.087, 14.924], [9.142, 6.214, 15.552], [3.63, 3.218, 17.894], [8.579, 1.592, 13.324], [8.447, 7.282, 16.553], [6.911, 7.433, 13.609], [9.377, 3.528, 14.043], [5.158, 3.227, 14.946], [5.36, 7.324, 16.838], [9.178, 2.328, 17.523], [5.972, 0.225, 15.852], [7.145, 1.907, 13.855], [5.355, 0.446, 12.276], [1.526, 6.211, 15.475]]}, "structure_after_r2SCAN": {"cell_angstrom": [10.5, 10.5, 28.0], "elements": "Si O O Si O O O O O O O O O O Si O O O O Si O Si O Si O O O Si O O Si O Si Si O O O O O Si O O Si Si Si Si Si O O O O O O Si Si O O O Si Si Si Si O O O O O O Si Si O O O O O Hf O O Hf Hf O O O Hf Hf O Hf O Hf O O Hf O O O O O O O O O O Hf Hf O Hf O Hf Hf Hf O O Hf O O O O O O O O Hf O O O O O O Hf O O Hf O Hf Hf O Hf O Hf Hf Hf O O O O O O O Be Be O O O Sc Sc O O Be Be Be Be", "tags": "01100000110010110111111101010010011001101110101111100110110000110000011012222112121222122211122222122121112111112111221112112121122211112221212211111111111111111", "positions_angstrom": [[5.218, 5.362, 8.123], [10.264, 3.821, 12.162], [9.452, 3.111, 9.168], [4.324, 3.213, 6.234], [1.137, 1.319, 6.05], [6.629, 0.207, 6.252], [0.399, 10.289, 8.204], [4.559, 6.758, 7.564], [1.41, 2.638, 10.543], [2.158, 8.946, 12.938], [2.836, 3.386, 5.592], [2.194, 7.564, 6.78], [0.47, 8.474, 10.468], [7.838, 1.337, 8.37], [1.944, 2.056, 9.224], [8.194, 5.352, 9.782], [4.456, 1.588, 6.363], [8.839, 9.002, 9.654], [4.3, 4.3, 13.372], [9.367, 0.588, 12.19], [5.55, 5.256, 9.708], [4.021, 10.235, 9.463], [6.392, 9.787, 12.233], [6.895, 4.703, 10.473], [0.028, 6.51, 5.631], [9.066, 9.493, 12.298], [10.154, 7.907, 7.785], [7.877, 6.346, 12.769], [5.563, 3.87, 5.358], [4.366, 4.037, 7.657], [1.414, 10.293, 13.449], [4.326, 9.26, 6.411], [7.028, 4.199, 6.06], [9.535, 4.731, 9.176], [8.729, 5.607, 13.931], [3.38, 8.829, 8.776], [7.637, 2.713, 6.268], [4.385, 0.099, 10.949], [2.764, 0.11, 16.337], [1.472, 2.885, 6.328], [2.388, 4.708, 11.575], [8.891, 7.041, 11.692], [6.26, 8.923, 13.54], [0.607, 7.782, 6.462], [0.958, 4.138, 11.169], [0.201, 0.11, 6.583], [9.38, 8.453, 11.111], [1.881, 5.296, 14.034], [0.473, 0.556, 12.347], [6.978, 5.2, 12.009], [4.651, 8.828, 13.951], [1.792, 2.91, 7.92], [9.182, 0.542, 6.271], [3.058, 5.231, 12.974], [8.262, 2.139, 9.686], [9.522, 5.233, 7.681], [7.063, 3.072, 10.317], [2.766, 0.77, 9.078], [10.381, 8.952, 9.017], [7.81, 1.194, 6.768], [5.103, 0.162, 6.804], [3.623, 8.076, 7.35], [0.409, 5.075, 9.94], [8.907, 1.129, 10.739], [5.194, 0.178, 8.412], [0.514, 9.245, 5.747], [6.644, 5.122, 7.355], [0.252, 3.848, 5.855], [9.777, 5.136, 6.094], [3.292, 7.998, 13.61], [2.536, 0.946, 13.7], [8.309, 4.967, 5.372], [1.401, 2.193, 17.384], [5.42, 8.515, 20.486], [5.421, 5.796, 20.302], [1.923, 7.05, 21.884], [1.922, 5.797, 20.302], [3.557, 3.033, 15.953], [8.755, 6.088, 18.179], [5.418, 1.795, 21.875], [7.116, 9.86, 18.613], [3.668, 0.502, 22.24], [3.749, 9.791, 18.662], [7.169, 9.633, 20.772], [0.17, 4.388, 20.79], [1.917, 3.27, 20.493], [3.706, 8.551, 16.733], [7.166, 2.942, 22.31], [8.916, 1.795, 21.878], [8.919, 3.273, 20.497], [0.178, 10.315, 18.567], [2.14, 1.817, 15.389], [7.087, 1.926, 18.456], [7.168, 8.197, 22.306], [1.913, 0.547, 20.289], [8.923, 5.801, 20.308], [8.916, 0.548, 20.289], [1.921, 8.517, 20.486], [10.289, 7.369, 18.219], [0.167, 2.942, 22.311], [5.418, 0.544, 20.288], [5.755, 4.495, 16.471], [3.669, 4.385, 20.782], [2.104, 0.484, 18.206], [0.111, 4.767, 18.706], [5.353, 5.844, 17.986], [3.671, 8.199, 22.305], [1.661, 6.504, 18.298], [7.346, 3.269, 16.896], [0.262, 3.781, 16.933], [7.066, 7.152, 18.414], [3.807, 4.486, 18.529], [5.42, 7.049, 21.885], [3.629, 7.062, 18.175], [6.025, 1.677, 16.215], [3.777, 1.888, 18.334], [7.166, 0.5, 22.245], [3.673, 5.754, 22.257], [5.336, 9.899, 16.679], [8.801, 9.841, 16.717], [0.162, 6.986, 15.213], [3.67, 9.633, 20.768], [7.252, 4.594, 18.574], [1.573, 5.408, 16.65], [7.17, 5.754, 22.262], [6.883, 9.672, 14.86], [8.92, 8.52, 20.494], [1.722, 8.425, 17.308], [8.816, 0.66, 18.206], [5.42, 3.269, 20.49], [0.178, 5.754, 22.265], [1.916, 1.795, 21.877], [9.039, 4.865, 16.43], [5.42, 0.794, 18.204], [7.049, 8.566, 16.911], [5.753, 1.561, 13.341], [0.171, 9.635, 20.77], [0.165, 0.5, 22.245], [8.922, 7.052, 21.89], [10.434, 8.626, 16.304], [7.169, 4.387, 20.787], [2.808, 7.532, 15.112], [3.667, 2.943, 22.306], [0.174, 8.198, 22.304], [0.446, 2.999, 15.025], [3.612, 6.751, 12.658], [0.578, 9.977, 14.829], [7.428, 3.153, 14.683], [9.236, 6.254, 15.31], [3.658, 3.252, 17.583], [8.655, 1.559, 13.266], [8.516, 7.327, 16.262], [6.906, 7.439, 13.435], [9.384, 3.555, 13.878], [5.212, 3.283, 14.7], [5.423, 7.358, 16.504], [9.227, 2.365, 17.212], [5.99, 0.277, 15.536], [7.203, 1.905, 13.706], [5.396, 0.445, 12.139], [1.604, 6.254, 15.184]]}, "run_times": ["melt and quench of 2 cells with the learned potential PET-MAD, 64 runs (161 atoms): 1,920 to 4,810 s each on 4 vCPUs (AMD EPYC, Intel Xeon).", "r²SCAN relaxation, 128 runs (161 atoms): 111 to 1,269 s each on 16 vCPUs (AMD EPYC, Intel Xeon).", "HSE06 single point, 4 runs (161 atoms): 605 to 812 s each on 16 vCPUs (AMD EPYC, Intel Xeon)."]}